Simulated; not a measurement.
{"material": "Y₃Si₅ on Ga₂AsSb(110)", "family": "semiconductors under one contact", "design": {"semiconductor": "Ga2AsSb", "face": "(110)", "contact": "Y3Si5"}, "name": "Y₃Si₅ on Ga₂AsSb(110)", "semiconductor": "Ga2AsSb", "semiconductor_face": "(110)", "contact": "Y3Si5", "contact_structure": "AlB₂ type with ordered vacancies", "contact_space_group": "P-62m", "spin": "none, so any magnetic order is left out", "terminating_element": null, "segregated_element": null, "method": "Periodic cells of alternating semiconductor and contact, each with two interfaces and its own orientation of the contact, which takes the strain. The learned potential PET-MAD chose each cell's endings and arrangement. Our DFT code then relaxed all but the semiconductor's middle in r²SCAN (PAW, 480 eV). A barrier joins r²SCAN's Fermi level to the bulk's HSE06 band edges through the electrostatic potential in that middle, with spin–orbit coupling in the valence edge. It and the interface energy are means of the cell's two interfaces. The interface energy is against the bulk semiconductor and the strained contact, whose strain energy is the learned potential's, at the chemical potentials given, which are in the middle of any range that is left free, and against the pure element for any added atoms. That with no reservoir has each cell at the potentials that favour it least, of those that the two crystals allow with the difference between the two mixed elements held as given. A relaxation has settled once its forces are under 0.12 eV/Å and the next step promises under 0.03 eV, or once they are under 0.35 eV/Å and two steps have gained under 0.03 eV.", "check_against_measurements": {"summary": "The calculated electron barriers were compared with 84 published values, for cleanly laid metals and a few silicides on 16 semiconductors, and their difference between two semiconductors under one contact was 0.42 eV off (root mean square), or 0.38 eV without two partly finished cases. Diamond, SiC, GaN and ZnO were then set aside, as their barriers had been 0.6 to 1.2 eV off in separate checks of changing the contact, and on the other eleven it was 0.30 eV off, against 0.58 eV for predicting none, with barriers that were 0.16 eV too low on average, and nearly 0.4 eV on ZnS, ZnTe and CdTe. The difference between two contacts on one III–V crystal was worse than predicting none, and so was that between two nitrides or other such compounds on Si or Ge. On Ge, counting a later comparison, six of the seven contacts that were calculated under 0.35 eV measure 0.49 to 0.60. The ordered alloys, InAs, GaSb, AlSb, AlP, BP, BAs, BeTe, CdSe, the polar faces of CdS, compound contacts on any of these but Si and Ge, hole barriers, interface energies and the effect of changing the face are unchecked.", "properties": {"electron barrier": {"bar": "missed, with an error in a change of 0.42 eV, against a bar of 0.40 and 1.50 for predicting no change, once two partly finished cases are counted", "least_change_taken_as_resolved": "0.45 eV"}}, "failed": {"a barrier's change between two contacts on one III–V crystal": "an error in a change of 0.22 eV, against a bar of 0.40 and 0.17 for predicting no change", "a barrier's change between two nitrides or other such compounds on Si or Ge": "an error in a change of 0.36 eV, against a bar of 0.40 and 0.26 for predicting no change"}}, "notes": ["arsenic's chemical potential is against its layers as r²SCAN relaxed them, which lie much further apart than in grey arsenic", "every interface is clean and at 0 K; the search lets the outer 3 to 4 Å of each crystal mix, which for a reactive metal can take up most or all of the contact, as that may be only 11 Å thick", "the search is short and can miss the lowest arrangement, and the barriers have no image lowering or band bending", "the k-mesh is shifted to leave out the zone's centre, so states at a band's very edge aren't sampled; a negative barrier means that the Fermi level lies in the band, and its size is rough", "VASP supplied the band edges' small steps from the k-mesh to the true extrema, and the spin–orbit shift", "the two mixed elements' chemical potentials differ as the energies of formation of GaAs and GaSb do, or as nearly as the contact allows", "Ga₂AsSb is an ordered crystal, which stands for the alloy with equal parts", "a parent compound's calculated gap is 0.2 to 0.4 eV too narrow, so this crystal's is probably narrower than the real alloy's"], "caution": "Some of these results are doubtful; see the notes after them.", "electron_barrier_eV": 0.07, "hole_barrier_eV": 0.34, "hse06_band_gap_eV": 0.41, "interface_energy_J_per_m2": -0.1, "interface_energy_with_no_reservoir_J_per_m2": 0.55, "values_are": "means over the cells", "cells_without_a_result": 0, "barrier_standard_error_eV": 0.19, "barrier_standard_error_is": "from the difference between a cell's two interfaces", "chemical_potentials_against_the_elements_eV": {"Ga": -0.2, "As": -0.63, "Sb": -0.2, "Y": -0.96, "Si": -0.58}, "cells": [{"contact_face": "(11-20)", "contact_strains_percent": [2.7, 0.3], "area_angstrom2": 98.6, "formula": "As26Ga48Sb24Si40Y32", "electron_barrier_eV": 0.07, "hole_barrier_eV": 0.34, "interface_energy_J_per_m2": -0.1, "rough_electron_barriers_at_the_semiconductors_upper_and_lower_faces_from_the_field_in_its_middle_eV": [0.26, -0.11], "k_mesh": [4, 2, 1], "largest_force_eV_per_angstrom": 0.064, "relaxation_settled": true, "thickest_mixed_layer_angstrom": 1.0, "contact_atoms": 72, "contact_atoms_over_3.6_angstrom_from_the_semiconductors": 52, "structure_from_the_learned_potential": {"lattice_angstrom": [[8.351, 0.0, 0.0], [0.0, 11.811, 0.0], [-4.115, -2.453, 41.195]], "species": ["Si", "Si", "Si", "Si", "Si", "Si", "Si", "Si", "Si", "Si", "Y", "Y", "Y", "Y", "Y", "Y", "Sb", "Sb", "Ga", "Ga", "Ga", "Sb", "Ga", "Sb", "Y", "Y", "Ga", "Ga", "As", "As", "As", "As", "Ga", "Ga", "Ga", "Ga", "Sb", "Ga", "Ga", "Sb", "Sb", "Sb", "As", "Ga", "As", "Ga", "As", "Ga", "As", "Ga", "Ga", "Sb", "Ga", "Sb", "Ga", "Sb", "Ga", "Sb", "As", "Ga", "As", "Ga", "As", "Ga", "As", "Ga", "Ga", "Sb", "Ga", "Sb", "Ga", "Sb", "Ga", "Sb", "As", "Ga", "As", "Ga", "As", "Ga", "As", "Ga", "Ga", "Sb", "Ga", "Sb", "Ga", "Sb", "Ga", "Sb", "As", "As", "As", "As", "Ga", "Ga", "Ga", "Ga", "Ga", "Ga", "Sb", "Sb", "Ga", "Ga", "Sb", "Sb", "Ga", "Ga", "As", "As", "As", "As", "Ga", "Ga", "As", "As", "Y", "Y", "Y", "Y", "Y", "Y", "Si", "Si", "Si", "Si", "Si", "Si", "Si", "Si", "Si", "Si", "Y", "Y", "Y", "Y", "Y", "Y", "Si", "Si", "Si", "Si", "Si", "Si", "Si", "Si", "Si", "Si", "Y", "Y", "Y", "Y", "Y", "Y", "Si", "Si", "Si", "Si", "Si", "Si", "Si", "Si", "Si", "Si", "Y", "Y", "Y", "Y", "Y", "Y"], "cartesian_positions_angstrom": [[2.031, 2.304, -16.355], [6.204, 2.3, -16.159], [2.032, 10.022, -16.132], [2.028, 6.412, -16.079], [6.18, 9.989, -16.09], [6.199, 6.447, -16.035], [2.028, 12.121, -14.941], [2.034, 4.29, -14.918], [6.211, 4.364, -14.768], [6.208, 12.038, -14.775], [8.325, 10.044, -14.141], [8.337, 6.304, -14.037], [4.061, 6.306, -14.023], [4.043, 10.096, -14.058], [8.318, 2.288, -13.954], [4.112, 2.296, -13.916], [1.996, 8.204, -12.449], [6.19, 8.172, -12.455], [0.932, 11.3, -11.74], [3.284, 4.716, -11.701], [3.432, 11.632, -11.639], [6.257, 2.22, -11.684], [0.836, 5.065, -11.584], [2.002, 2.164, -11.624], [6.316, 11.15, -11.508], [6.215, 5.152, -11.409], [2.105, 8.951, -9.818], [6.266, 8.8, -9.647], [-0.006, 10.358, -9.457], [4.204, 10.394, -9.46], [4.212, 4.491, -9.224], [8.305, 4.531, -9.198], [6.263, 3.043, -9.183], [2.065, 3.156, -9.224], [0.029, 11.634, -7.321], [4.169, 11.641, -7.315], [2.091, 7.514, -7.464], [4.128, 5.899, -7.226], [0.037, 5.926, -7.204], [6.25, 7.423, -7.374], [6.278, 1.371, -7.241], [2.096, 1.419, -7.279], [0.0, 10.334, -5.22], [6.264, 8.96, -5.22], [0.0, 4.429, -5.22], [6.264, 3.055, -5.22], [4.176, 10.334, -5.22], [2.088, 8.96, -5.22], [4.176, 4.429, -5.22], [2.088, 3.055, -5.22], [0.0, 11.708, -3.132], [6.264, 7.381, -3.132], [0.0, 5.803, -3.132], [6.264, 1.476, -3.132], [4.176, 11.708, -3.132], [2.088, 7.381, -3.132], [4.176, 5.803, -3.132], [2.088, 1.476, -3.132], [0.0, 10.334, -1.044], [6.264, 8.96, -1.044], [0.0, 4.429, -1.044], [6.264, 3.055, -1.044], [4.176, 10.334, -1.044], [2.088, 8.96, -1.044], [4.176, 4.429, -1.044], [2.088, 3.055, -1.044], [0.0, 11.708, 1.044], [6.264, 7.381, 1.044], [0.0, 5.803, 1.044], [6.264, 1.476, 1.044], [4.176, 11.708, 1.044], [2.088, 7.381, 1.044], [4.176, 5.803, 1.044], [2.088, 1.476, 1.044], [0.0, 10.334, 3.132], [6.264, 8.96, 3.132], [0.0, 4.429, 3.132], [6.264, 3.055, 3.132], [4.176, 10.334, 3.132], [2.088, 8.96, 3.132], [4.176, 4.429, 3.132], [2.088, 3.055, 3.132], [0.0, 11.708, 5.22], [6.264, 7.381, 5.22], [0.0, 5.803, 5.22], [6.264, 1.476, 5.22], [4.176, 11.708, 5.22], [2.088, 7.381, 5.22], [4.176, 5.803, 5.22], [2.088, 1.476, 5.22], [8.35, 4.385, 7.278], [4.174, 4.385, 7.278], [8.348, 10.369, 7.309], [4.172, 10.369, 7.309], [6.26, 8.999, 7.296], [2.084, 8.999, 7.296], [2.087, 3.003, 7.338], [6.263, 3.003, 7.338], [4.171, 5.922, 9.214], [8.347, 5.923, 9.214], [6.26, 7.455, 9.383], [2.084, 7.455, 9.383], [8.347, 11.611, 9.506], [4.171, 11.611, 9.506], [2.083, 1.459, 9.488], [6.259, 1.459, 9.488], [2.087, 3.459, 11.284], [6.263, 3.46, 11.284], [4.174, 4.875, 11.474], [-0.001, 4.875, 11.474], [0.001, 10.184, 11.578], [4.177, 10.184, 11.578], [6.264, 8.723, 11.746], [2.088, 8.722, 11.746], [2.084, 1.646, 13.034], [6.26, 1.646, 13.033], [8.35, 7.72, 13.805], [4.174, 7.72, 13.805], [4.172, 3.613, 14.06], [-0.004, 3.613, 14.06], [-0.0, 11.66, 14.036], [4.176, 11.66, 14.036], [2.085, 5.705, 14.8], [6.261, 5.705, 14.799], [2.089, 9.758, 15.04], [6.264, 9.756, 15.036], [6.264, 1.549, 15.43], [2.089, 1.549, 15.431], [2.086, 7.701, 16.128], [6.262, 7.7, 16.128], [2.084, 3.795, 16.259], [6.26, 3.794, 16.258], [4.174, 5.764, 17.194], [-0.003, 5.764, 17.194], [4.176, 9.578, 17.26], [-0.002, 9.578, 17.26], [4.175, 1.936, 17.413], [-0.002, 1.936, 17.413], [6.264, 11.658, 18.027], [2.088, 11.657, 18.018], [6.263, 4.125, 18.629], [2.087, 4.131, 18.63], [6.263, 7.433, 18.533], [2.088, 7.429, 18.532], [6.262, 1.803, 19.526], [2.087, 1.801, 19.522], [6.262, 9.695, 19.461], [2.086, 9.695, 19.454], [4.174, 11.649, 20.497], [-0.002, 11.649, 20.495], [4.17, 3.672, 20.675], [0.002, 3.671, 20.674], [4.17, 7.807, 20.616], [0.002, 7.807, 20.613], [6.264, 5.739, 21.313], [2.084, 5.739, 21.337], [6.264, 9.975, 21.854], [2.084, 9.958, 21.846], [6.266, 1.491, 21.915], [2.089, 1.508, 21.907], [6.267, 7.72, 22.724], [2.082, 7.718, 22.754], [6.262, 3.77, 22.767], [2.084, 3.774, 22.797], [4.172, 5.756, 23.778], [-0.005, 5.752, 23.787], [4.156, 9.649, 23.99], [0.016, 9.654, 23.996], [4.16, 1.863, 24.028], [0.018, 1.86, 24.032]]}, "structure_relaxed_in_r2scan": {"lattice_angstrom": [[8.351, 0.0, 0.0], [0.0, 11.811, 0.0], [-4.117, -2.464, 41.211]], "species": ["Si", "Si", "Si", "Si", "Si", "Si", "Si", "Si", "Si", "Si", "Y", "Y", "Y", "Y", "Y", "Y", "Sb", "Sb", "Ga", "Ga", "Ga", "Sb", "Ga", "Sb", "Y", "Y", "Ga", "Ga", "As", "As", "As", "As", "Ga", "Ga", "Ga", "Ga", "Sb", "Ga", "Ga", "Sb", "Sb", "Sb", "As", "Ga", "As", "Ga", "As", "Ga", "As", "Ga", "Ga", "Sb", "Ga", "Sb", "Ga", "Sb", "Ga", "Sb", "As", "Ga", "As", "Ga", "As", "Ga", "As", "Ga", "Ga", "Sb", "Ga", "Sb", "Ga", "Sb", "Ga", "Sb", "As", "Ga", "As", "Ga", "As", "Ga", "As", "Ga", "Ga", "Sb", "Ga", "Sb", "Ga", "Sb", "Ga", "Sb", "As", "As", "As", "As", "Ga", "Ga", "Ga", "Ga", "Ga", "Ga", "Sb", "Sb", "Ga", "Ga", "Sb", "Sb", "Ga", "Ga", "As", "As", "As", "As", "Ga", "Ga", "As", "As", "Y", "Y", "Y", "Y", "Y", "Y", "Si", "Si", "Si", "Si", "Si", "Si", "Si", "Si", "Si", "Si", "Y", "Y", "Y", "Y", "Y", "Y", "Si", "Si", "Si", "Si", "Si", "Si", "Si", "Si", "Si", "Si", "Y", "Y", "Y", "Y", "Y", "Y", "Si", "Si", "Si", "Si", "Si", "Si", "Si", "Si", "Si", "Si", "Y", "Y", "Y", "Y", "Y", "Y"], "cartesian_positions_angstrom": [[2.036, 2.31, -16.348], [6.207, 2.292, -16.157], [2.034, 10.086, -16.133], [2.025, 6.349, -16.086], [6.175, 10.001, -16.071], [6.196, 6.406, -16.049], [2.036, 12.161, -14.91], [2.035, 4.253, -14.876], [6.207, 4.326, -14.761], [6.211, 12.058, -14.778], [8.343, 10.067, -14.132], [8.327, 6.299, -14.049], [4.062, 6.306, -14.021], [4.026, 10.11, -14.038], [8.318, 2.275, -13.942], [4.124, 2.284, -13.902], [1.976, 8.175, -12.461], [6.202, 8.169, -12.482], [0.961, 11.344, -11.727], [3.295, 4.738, -11.669], [3.437, 11.667, -11.617], [6.269, 2.22, -11.665], [0.872, 5.078, -11.583], [2.018, 2.196, -11.625], [6.326, 11.157, -11.547], [6.229, 5.146, -11.436], [2.096, 8.907, -9.824], [6.266, 8.815, -9.654], [0.012, 10.352, -9.464], [4.175, 10.382, -9.472], [4.2, 4.468, -9.215], [8.322, 4.506, -9.192], [6.266, 3.047, -9.173], [2.06, 3.106, -9.208], [0.018, 11.621, -7.321], [4.175, 11.629, -7.317], [2.092, 7.506, -7.467], [4.136, 5.897, -7.232], [0.029, 5.922, -7.212], [6.25, 7.437, -7.384], [6.276, 1.369, -7.244], [2.093, 1.392, -7.268], [0.0, 10.334, -5.22], [6.264, 8.96, -5.22], [0.0, 4.429, -5.22], [6.264, 3.055, -5.22], [4.176, 10.334, -5.22], [2.088, 8.96, -5.22], [4.176, 4.429, -5.22], [2.088, 3.055, -5.22], [0.0, 11.708, -3.132], [6.264, 7.381, -3.132], [0.0, 5.803, -3.132], [6.264, 1.476, -3.132], [4.176, 11.708, -3.132], [2.088, 7.381, -3.132], [4.176, 5.803, -3.132], [2.088, 1.476, -3.132], [0.0, 10.334, -1.044], [6.264, 8.96, -1.044], [0.0, 4.429, -1.044], [6.264, 3.055, -1.044], [4.176, 10.334, -1.044], [2.088, 8.96, -1.044], [4.176, 4.429, -1.044], [2.088, 3.055, -1.044], [0.0, 11.708, 1.044], [6.264, 7.381, 1.044], [0.0, 5.803, 1.044], [6.264, 1.476, 1.044], [4.176, 11.708, 1.044], [2.088, 7.381, 1.044], [4.176, 5.803, 1.044], [2.088, 1.476, 1.044], [0.0, 10.334, 3.132], [6.264, 8.96, 3.132], [0.0, 4.429, 3.132], [6.264, 3.055, 3.132], [4.176, 10.334, 3.132], [2.088, 8.96, 3.132], [4.176, 4.429, 3.132], [2.088, 3.055, 3.132], [0.0, 11.708, 5.22], [6.264, 7.381, 5.22], [0.0, 5.803, 5.22], [6.264, 1.476, 5.22], [4.176, 11.708, 5.22], [2.088, 7.381, 5.22], [4.176, 5.803, 5.22], [2.088, 1.476, 5.22], [8.349, 4.381, 7.27], [4.174, 4.381, 7.27], [8.349, 10.374, 7.312], [4.173, 10.374, 7.312], [6.261, 9.003, 7.299], [2.085, 9.002, 7.299], [2.086, 3.004, 7.335], [6.262, 3.004, 7.335], [4.173, 5.92, 9.19], [8.348, 5.92, 9.19], [6.26, 7.449, 9.374], [2.085, 7.449, 9.374], [8.348, 11.633, 9.502], [4.173, 11.633, 9.502], [2.085, 1.48, 9.499], [6.261, 1.48, 9.499], [2.086, 3.48, 11.292], [6.261, 3.48, 11.292], [4.174, 4.886, 11.465], [-0.002, 4.886, 11.465], [-0.001, 10.172, 11.56], [4.174, 10.173, 11.56], [6.262, 8.716, 11.732], [2.086, 8.716, 11.732], [2.086, 1.628, 13.021], [6.261, 1.627, 13.021], [8.35, 7.731, 13.81], [4.173, 7.73, 13.81], [4.174, 3.579, 14.069], [-0.003, 3.579, 14.069], [-0.001, 11.658, 14.015], [4.173, 11.658, 14.014], [2.086, 5.695, 14.841], [6.262, 5.694, 14.842], [2.086, 9.776, 15.021], [6.262, 9.776, 15.02], [6.262, 1.549, 15.428], [2.086, 1.551, 15.429], [2.085, 7.723, 16.122], [6.261, 7.725, 16.122], [2.086, 3.783, 16.237], [6.262, 3.781, 16.237], [4.175, 5.767, 17.214], [-0.004, 5.767, 17.214], [4.175, 9.573, 17.291], [-0.004, 9.573, 17.291], [4.175, 1.954, 17.432], [-0.004, 1.955, 17.432], [6.26, 11.669, 18.091], [2.086, 11.667, 18.072], [6.26, 4.032, 18.611], [2.085, 4.038, 18.609], [6.262, 7.508, 18.51], [2.086, 7.498, 18.51], [6.26, 1.79, 19.546], [2.086, 1.792, 19.529], [6.261, 9.704, 19.48], [2.086, 9.699, 19.465], [4.168, 11.651, 20.544], [0.004, 11.652, 20.54], [4.168, 3.67, 20.698], [0.001, 3.668, 20.697], [4.17, 7.808, 20.642], [0.003, 7.81, 20.64], [6.262, 5.736, 21.365], [2.081, 5.739, 21.366], [6.263, 9.919, 21.862], [2.084, 9.853, 21.839], [6.264, 1.544, 21.922], [2.086, 1.605, 21.893], [6.266, 7.71, 22.747], [2.082, 7.679, 22.794], [6.261, 3.781, 22.786], [2.083, 3.806, 22.82], [4.18, 5.75, 23.799], [-0.015, 5.748, 23.801], [4.156, 9.626, 24.004], [0.018, 9.632, 24.012], [4.156, 1.869, 24.04], [0.017, 1.869, 24.044]]}}], "notes_on_the_results": {"notes": ["at electron barriers under 0.19 eV the Fermi level is inside r²SCAN's own conduction band, whose electrons may hold the barrier up", "a negative interface energy may mean that the two crystals gain by reacting, or may come from where a free chemical potential was put in its range. The barrier is that of the arrangements found, and another search could give a different one", "the search could add or remove atoms at the chemical potentials given, as if from a reservoir, and the interface energy includes what that gained; had the two crystals been their only source, with pure elements left over or the alloy's proportions shifted, the same cells would give 0.55 J/m², or less if those elements reacted in turn"]}, "run_times": ["structure search with the learned potential PET-MAD (170 atoms): 617 s on 16 vCPUs (Intel Xeon).", "r²SCAN relaxation in our DFT code (170 atoms): 212 s on 16 vCPUs (AMD EPYC).", "r²SCAN single point in our DFT code (170 atoms): 251 s on 60 vCPUs (AMD EPYC)."]}